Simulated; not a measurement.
{"formula": "MgAu5", "space_group": "C2/m", "property": "plasma frequency and Fermi velocity", "method": {"name": "r²SCAN", "program": "The DFT code and BoltzTraP2 26.3.1", "known_error": "In our tests on 28 metals, its plasma frequencies missed the measured ones by 13% in the median and were mostly too high, most of all in the magnets Fe and FeSn, at 1.7 and 2.6 times the measured."}, "notes": ["BoltzTraP2 interpolated the bands from 4521 irreducible k-points. The sums over the Fermi surface are at 300 K, without spin–orbit coupling. The plasma frequency is Drude's, unscreened. All electrons are taken to have one mean free path λ, which isn't calculated. Correlations that make electrons heavier are left out."], "caution": "The crystal's structure or ground state is in some doubt; see the notes after the results.", "values": {"plasma_frequency_eV": 7.31, "rms_fermi_velocity_1e5_m_per_s": 11.2, "resistivity_times_mean_free_path_1e-16_ohm_m2": 10.7, "lowest_plasma_frequency_eV": 6.9, "highest_plasma_frequency_eV": 7.99, "resistivity_times_mean_free_path_along_best_axis_1e-16_ohm_m2": 9.28, "resistivity_times_mean_free_path_along_worst_axis_1e-16_ohm_m2": 11.5}, "structure": {"cell": {"a": 9.344, "b": 4.073, "c": 5.787, "beta": 108.72}, "sites": [["Mg", "2a", 0, 0, 0], ["Au", "2c", 0, 0, 0.5], ["Au", "4i", 0.3339, 0, 0.1648], ["Au", "4i", 0.3385, 0, 0.6732]], "relaxed_in": "r²SCAN", "starting_structure": "a calculated one from the Alexandria database"}, "ground_state": {"method": "r²SCAN", "program": "dft", "energy_above_hull_meV_per_atom": 11, "magnetic_order": "none"}, "notes_on_the_results": {"notes": ["The plasma frequency is 7.99 eV at 3° from a, 7.01 along b and 6.90 at 3° from the normal to the ab plane, with a root mean square of 7.31. On their own k-mesh, these sums have 0.28 states per eV and atom at the Fermi level.", "The resistivity times λ is 9.28 × 10⁻¹⁶ Ω m² at 4° from a and 11.5 across that direction, with a harmonic mean of 10.7.", "The remaining notes are on the crystal's structure and ground state.", "Another structure of this formula, one from Alexandria in space group Cmmm, lies 7 meV per atom below the crystal."]}, "run_times": {"this_property": ["r²SCAN single point with band energies, 11 runs (6 atoms, 480 k-points): from 8 s (bands at 218 k-points) to 17 s (bands at 1,130 k-points) on 16 vCPUs (AMD EPYC), summing to 2.4 min.", "BoltzTraP2, band interpolation and Boltzmann transport, 3 runs (6 atoms, 5 bands): from 12 s (218 irreducible k-points) to 18 s (1,513 irreducible k-points) on 4 vCPUs (AMD EPYC), summing to 42 s.", "BoltzTraP2, band interpolation and Boltzmann transport (6 atoms, 5 bands, 4,521 irreducible k-points): 80 s on 32 vCPUs (AMD EPYC).", "Together these used 83 vCPU-minutes."]}}